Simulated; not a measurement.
{"formula": "Ti3Ru2Au", "space_group": "P4/mmm", "property": "plasma frequency and Fermi velocity", "method": {"name": "r²SCAN", "program": "The DFT code and BoltzTraP2 26.3.1", "known_error": "In our tests on 28 metals, its plasma frequencies missed the measured ones by 13% in the median and were mostly too high, most of all in the magnets Fe and FeSn, at 1.7 and 2.6 times the measured."}, "notes": ["BoltzTraP2 interpolated the bands from 1360 irreducible k-points. The sums over the Fermi surface are at 300 K, without spin–orbit coupling. The plasma frequency is Drude's, unscreened. All electrons are taken to have one mean free path λ, which isn't calculated. Correlations that make electrons heavier are left out."], "values": {"plasma_frequency_eV": 4.02, "rms_fermi_velocity_1e5_m_per_s": 3.66, "resistivity_times_mean_free_path_1e-16_ohm_m2": 12.2, "lowest_plasma_frequency_eV": 3.31, "highest_plasma_frequency_eV": 4.33, "resistivity_times_mean_free_path_along_best_axis_1e-16_ohm_m2": 10.9, "resistivity_times_mean_free_path_along_worst_axis_1e-16_ohm_m2": 16.0}, "structure": {"cell": {"a": 3.054, "c": 9.851}, "sites": [["Ti", "1a", 0, 0, 0], ["Ti", "2g", 0, 0, 0.3114], ["Ru", "2h", 0.5, 0.5, 0.1576], ["Au", "1d", 0.5, 0.5, 0.5]], "relaxed_in": "r²SCAN", "starting_structure": "a calculated one from the Alexandria database"}, "ground_state": {"method": "r²SCAN", "program": "dft", "energy_above_hull_meV_per_atom": 77, "magnetic_order": "none"}, "notes_on_the_results": {"notes": ["The plasma frequency is 4.33 eV in the ab plane and 3.31 along c, with a root mean square of 4.02. On their own k-mesh, these sums have 0.71 states per eV and atom at the Fermi level.", "The resistivity times λ is 10.9 × 10⁻¹⁶ Ω m² in the ab plane and 16.0 along c, with a harmonic mean of 12.2."]}, "run_times": {"this_property": ["r²SCAN single point with band energies, 5 runs (6 atoms, 486 k-points): from 11 s (bands at 90 k-points) to 24 s (bands at 320 k-points) on 4 vCPUs (AMD EPYC), summing to 95 s.", "r²SCAN single point with band energies, 2 runs (6 atoms, 486 k-points): 10 s (bands at 528 k-points) and 12 s (bands at 1,360 k-points) on 16 vCPUs (AMD EPYC).", "BoltzTraP2, band interpolation and Boltzmann transport, 4 runs (6 atoms): from 5 s (5 bands, 90 irreducible k-points) to 15 s (6 bands, 1,360 irreducible k-points) on 4 vCPUs (AMD EPYC), summing to 34 s.", "Together these used 14 vCPU-minutes."]}}